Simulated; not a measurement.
{"formula": "ZnTe", "space_group": "F-43m", "property": "surface energy and band edges", "of": {"face": "(1 0 0)", "termination": "half a plane of Zn, with Te at 1.52 Å beneath it as cut"}, "method": {"name": "r²SCAN+rVV10 on a slab, with HSE06 for the band edges that are marked so", "program": "dft", "known_error": "In our tests on ten faces, ionisation energies were on average 0.4 eV off in HSE06 and 0.8 in r²SCAN, and up to 1.1 and 1.7 too low (MgO), and seven faces' affinities 0.3 and 0.4 eV off on average, and up to 0.9 and 1.2; the surface energy is untested."}, "notes": ["The cut leaves half of one plane on each side, and a face that ends in a whole plane can have very different values. The measurements needn't be of this ending.", "The cut breaks 10.8 Zn–Te (2.63 Å) bonds per nm², for the two new faces together.", "The slab is bare and stoichiometric. A learned potential (PET-OMat) chose its cut and starting positions, from which r²SCAN+rVV10 relaxed it, with its middle held. A reconstruction may have been missed.", "The remaining notes are on the crystal's structure and ground state.", "The gap in r²SCAN+rVV10 is typically 20 to 30% too narrow, by our tests.", "With spin–orbit coupling a gap in r²SCAN+rVV10 is usually too narrow, so it needn't be nearer the real one than the gap without."], "caution": "Some of these results are doubtful; see the notes after them.", "values": {"surface_energy_J_per_m2": 0.57, "ionisation_energy_eV": 5.15, "electron_affinity_eV": 3.31, "ionisation_energy_hse06_eV": 5.39, "electron_affinity_hse06_eV": 3.07, "gap_at_face_eV": 1.84, "tensile_surface_stress_averaged_over_directions_N_per_m": -0.1, "outer_atoms_move_out_from_slab_middle_A": {"Zn": -1.34}}, "measured": ["The measured electron affinity is 3.53 eV, at room temperature (quoted by Devi et al., Beilstein Journal of Nanotechnology, 2025).", "A measured value depends on the face, and on how clean and flat the surface was.", "Measured on ZnTe (cubic, F-43m): electron affinity 3.53 eV (298 K).", "Measured on ZnTe (F-43m): electron affinity 3.5 eV (approximate value).", "Measured on ZnTe (F-43m): ionisation energy 5.79 eV.", "Measured on ZnTe (F-43m): surface energy 0.56 J/m² ((110) face, fracture energy, fracture experiments)."], "structure": {"cell": {"a": 6.082}, "sites": [["Zn", "4a", 0, 0, 0], ["Te", "4c", 0.25, 0.25, 0.25]], "relaxed_in": "r²SCAN+rVV10", "starting_structure": "a calculated one from the Materials Project", "slab": {"atoms": 28, "thickness_A": 21.3, "surface_cell": {"a": 6.08, "b": 6.08, "gamma": 90.0}}}, "ground_state": {"method": "r²SCAN+rVV10", "program": "dft", "energy_above_hull_meV_per_atom": 0, "magnetic_order": "none"}, "notes_on_the_results": {"notes": ["Relaxing moves Zn atoms by up to 1.3 Å, so the values are of a face that has rearranged, and may no longer end as it was cut.", "The values leave out spin–orbit coupling, which takes the crystal's gap from 1.84 to 1.56 eV, and can move both band edges.", "The remaining notes are on the crystal's structure and ground state.", "The crystal's relaxation began in space group P3_1 with 6 atoms in the primitive cell, and ended within 0.03 Å of the higher symmetry of space group F-43m."]}, "run_times": {"this_property": ["The learned potential PET-OMat, first guess at the structure, which DFT may not use (2 atoms): 10 s on 4 vCPUs (AMD EPYC).", "The learned potential PET-OMat, screening and relaxations of candidate slabs, 4 runs (at most 128 atoms): from 25 s (1 face) to 33 s (7 faces) on 16 vCPUs, summing to 1.9 min.", "r²SCAN+rVV10 relaxation in a fixed cell, 4 runs (cell with vacuum): from 9 s (20 atoms, 9 k-points, 4 steps) to 16 s (20 atoms, 12 k-points, 4 steps) on 16 vCPUs (AMD EPYC), summing to 51 s.", "r²SCAN+rVV10 single point, 10 runs: from 5 s (4 atoms, 128 k-points) to 45 s (20 atoms, 20 k-points, cell with vacuum) on 4 vCPUs, summing to 2.7 min.", "r²SCAN+rVV10 single point, 10 runs: from 17 s (2 atoms, 3,666 k-points) to 5.2 min (72 atoms, 42 k-points, cell with vacuum) on 16 vCPUs (AMD EPYC), summing to 12 min.", "r²SCAN+rVV10 single point with band energies, 2 runs (cell with vacuum): 27 s (20 atoms, 20 k-points, bands at 26 k-points) and 31 s (28 atoms, 16 k-points, bands at 16 k-points) on 16 vCPUs (AMD EPYC).", "r²SCAN+rVV10 single point with band energies, 2 runs (2 atoms, bands at 1 k-point): 4 s (6×6×6 k-mesh) and 4 s (5×5×5 k-mesh) on 4 vCPUs (AMD EPYC).", "HSE06 single point with band energies (2 atoms, 6×6×6 k-mesh, bands at 3 k-points): 9 s on 16 vCPUs (AMD EPYC).", "HSE06 single point, 2 runs (cell with vacuum): 84 s (14 atoms, 6 k-points) and 3.1 min (20 atoms, 4 k-points) on 16 vCPUs (AMD EPYC).", "Together these used 5.7 vCPU-hours.", "These runs were for 5 cuts of its faces together."]}}